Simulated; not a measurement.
{"formula": "Fe9O10", "space_group": "P-1", "property": "lattice thermal conductivity", "of": {"temperature_K": 300}, "method": {"name": "the phonons' Boltzmann equation with three-phonon, four-phonon and isotope scattering but none by spins, and wave-like tunnelling between branches, on forces from r²SCAN+U", "program": "The DFT code, phono3py 4.13 and FourPhonon 1.3, with our own scripts for the force constants", "known_error": "Our test against measurement left out runs that failed such a check."}, "notes": ["The forces are those of the ferrimagnetic state that was calculated, at 0 K. Heat that the spins carry is left out, and so is their scattering of phonons. That scattering would lower the lattice's part, above all where the spins are disordered. In our test at 300 K, MnF₂, MnO and MnTe, and NiO and Fe₂O₃ with a U, came out at 0.7 to 1.4 times their measured conductivities, but Cr₂O₃ at 3.4 times.", "An element's sites are numbered in the order in which the structure lists them.", "Wavevectors q are in the reciprocal axes of the conventional cell.", "The remaining notes are on the crystal's structure and ground state.", "In our tests on oxides, the gap in r²SCAN with a U missed measured ones by 0.5 eV on average, and was about as often too wide as too narrow.", "r²SCAN+U can choose the wrong magnetic order, or give one to a crystal that really has none."], "caution": "Some of these results are doubtful; see the notes after them.", "values": {"conductivity_W_per_m_K": null}, "structure": {"cell": {"a": 5.263, "b": 6.1, "c": 6.821, "alpha": 103.55, "beta": 97.33, "gamma": 107.57}, "sites": [["Fe", "1a", 0, 0, 0], ["Fe", "2i", 0.1928, 0.8909, 0.3869], ["Fe", "2i", 0.2004, 0.4022, 0.3845], ["Fe", "2i", 0.3705, 0.7906, 0.8011], ["Fe", "2i", 0.4134, 0.3057, 0.8039], ["O", "2i", 0.1101, 0.9481, 0.7036], ["O", "2i", 0.1197, 0.4406, 0.6797], ["O", "2i", 0.3197, 0.329, 0.1122], ["O", "2i", 0.3304, 0.8656, 0.0975], ["O", "2i", 0.4992, 0.2341, 0.4827]], "relaxed_in": "r²SCAN+U (U = 2.5 eV on Fe)", "starting_structure": "a calculated one from the Materials Project"}, "ground_state": {"method": "r²SCAN+U", "program": "dft", "energy_above_hull_meV_per_atom": 42, "magnetic_order": "ferrimagnetic"}, "notes_on_the_results": {"notes": ["Those differ slightly, which adds to the error of any difference between the runs, and can by itself fail a check.", "The conductivity isn't settled, since the fitted force constants miss the cubic forces by 36.3%, where the limit is 25%. That is a failure of the fit, which in a magnet or a metal can come of the electrons changing their state as the atoms move.", "The solution itself came to 3.65 W/(m K), as a mean over directions. That and the figures below may be far off, and count as no values. The force constants were fitted to the forces in 142 randomly displaced supercells, with Born charges found by perturbation theory with PBEsol+U, on the crystal as relaxed in that, with a U of 3.5 eV on Fe.", "By direction, the solution came to 3.59 W/(m K) along a, 3.86 along b and 3.34 along c, and its principal values are 3.14, 3.71 and 4.10. The lowest lies 36° from c.", "The heat capacity is 3.29 MJ/(m³ K). In displacements as large as classical thermal motion's, the cubic forces are 20% of the harmonic ones. The strongest bonds set that figure, which says little of a loosely held atom. Over all the modes, most of which carry little heat, the phonons' widths are on average 4.2% of their frequencies. Four-phonon collisions make 5% of the scattering of those that carry the heat.", "Half of the heat is carried by phonons below 70 cm⁻¹, and nine tenths below 209, in a spectrum that reaches 567. Half is carried by free paths of over 16 nm, in modes that hold 0.64% of the heat capacity. Half is carried by phonons that are faster than 3.2 km/s, and half by those that live longer than 5.0 ps. These medians follow whichever modes still carry the heat, so more scattering can raise them.", "By frequency, in steps of 50 cm⁻¹ from zero, the shares of the heat are 24, 48, 10, 7, 5 and 2%, with 4% above 300. By branch, counted from the lowest at each wavevector, the first 6 carry 19, 30, 26, 2, 1 and 1%, and the other 51 together 21%.", "These are the 8 modes with the largest shares of the heat on this mesh of 343 wavevectors, each with its number of equivalent wavevectors, its frequency, speed and lifetime, and their joint share: branch 3 at q = (0, 1/7, −1/7), ×2, 64 cm⁻¹, 6.6 km/s, 12 ps, 3.9%; branch 3 at q = (0, 0, 1/7), ×2, 48 cm⁻¹, 6.5 km/s, 13 ps, 3.4%; branch 2 at q = (0, 1/7, 0), ×2, 30 cm⁻¹, 3.5 km/s, 33 ps, 3.0%; branch 3 at q = (1/7, 0, 0), ×2, 62 cm⁻¹, 6.2 km/s, 8.8 ps, 2.9%; branch 2 at q = (1/7, −1/7, 0), ×2, 37 cm⁻¹, 3.4 km/s, 28 ps, 2.7%; branch 3 at q = (0, 1/7, 0), ×2, 59 cm⁻¹, 6.7 km/s, 8.1 ps, 2.7%; branch 3 at q = (1/7, 0, −1/7), ×2, 70 cm⁻¹, 6.2 km/s, 8.5 ps, 2.5%; branch 3 at q = (−1/7, 1/7, 1/7), ×2, 84 cm⁻¹, 6.1 km/s, 6.6 ps, 1.6%. The modes nearest Γ also stand for the longer waves that the mesh misses, so their shares, and those of the lowest frequencies, depend on the mesh.", "It would be 4% higher without four-phonon scattering, the same with one isotope of each element, and the same by relaxation times. Tunnelling between modes gives 22% of it, or 0.80 W/(m K), which is left out of the shares of the heat above. Our own correction for the longest sound waves, which phono3py's mesh samples poorly, gives 13% of the conductivity. In grains of 100 nm, whose walls scatter every phonon, it is 3.03 W/(m K), or 83% as much. That includes 0.80 W/(m K) of tunnelling, which was calculated again with the walls' scattering added to the modes' widths. Of the heat in those grains, tunnelling aside, half is carried below 82 cm⁻¹ and nine tenths below 229, and the lowest three branches carry 69%. With tunnelling, the conductivity within such a grain is 3.03 W/(m K) along a, 3.13 along b and 2.77 along c. Tunnelling isn't calculated again for the mean values without four-phonon scattering and with one isotope of each element, but is held at 0.80 W/(m K).", "By the fitted force constants, the lowest optical mode at Γ is 110 cm⁻¹, with 87% of its kinetic energy on Fe (35% on Fe1 and 25% on Fe2) and 13% on O; and the lowest mode of the waves that double the cell, at q = (0, 0, 1/2), is 71 cm⁻¹, moving the atoms mostly along b, with 80% of its kinetic energy on Fe (32% on Fe3 and 32% on Fe2) and 20% on O. A mode can be low because its atoms are heavy, so these shares needn't show which atom is held most loosely.", "At 300 K its phonons are strongly damped. Heat then also shifts their frequencies, which is left out, and can change the value by a third or more.", "A separate calculation of its harmonic spectrum, by frozen waves, found no imaginary mode at its own wavevectors.", "The remaining notes are on the crystal's structure and ground state.", "The lowest calculated mixture of competing phases rests on the fitted energy of Fe, with which that metal's compounds are usually off by 0.1 eV for each of its atoms, and seldom by over 0.3. Alloys and other metal-rich compounds of Fe are left out in r²SCAN+U, and one of them might lower the mixture."]}, "run_times": {"this_property": ["Drawing of randomly displaced supercells: 3 s on 4 vCPUs (Intel Xeon).", "r²SCAN+U single point, 143 runs (spin-polarised): from 47 s (57 atoms, 2×2×2 k-mesh) to 12 min (95 atoms, 12 k-points) on 16 vCPUs (AMD EPYC), summing to 7.9 h.", "r²SCAN+U single point, with its SCF unconverged, 3 runs (spin-polarised): from 10 min (76 atoms, 2×2×2 k-mesh) to 39 min (95 atoms, 12 k-points) on 16 vCPUs (AMD EPYC), summing to 85 min.", "r²SCAN+U single point, 3 runs (spin-polarised): from 31 min to 64 min (both of those: 95 atoms, 12 k-points) on 32 vCPUs, summing to 2.6 h.", "PBEsol+U single point, 4 runs (19 atoms, spin-polarised): from 17 s (36 k-points, light settings) to 45 s (60 k-points) on 4 vCPUs (AMD EPYC), summing to 2.0 min.", "PBEsol+U single point, 2 runs (19 atoms, spin-polarised): 34 s (210 k-points) and 43 s (256 k-points) on 16 vCPUs (AMD EPYC).", "PBEsol+U search for the lowest filling of the orbitals, 2 runs (19 atoms, 18 k-points, spin-polarised, light settings): 33 to 79 s each on 4 vCPUs (AMD EPYC).", "PBEsol+U relaxation, 2 runs (19 atoms, spin-polarised): 28 s (60 k-points, 7 steps) and 29 s (120 k-points, 2 steps) on 16 vCPUs (AMD EPYC).", "PBEsol+U single point with band energies, 2 runs (19 atoms, 210 k-points, spin-polarised): 27 s (bands at 39 k-points) and 50 s (bands at 366 k-points) on 16 vCPUs (AMD EPYC).", "PBEsol+U DFPT permittivity and Born charges with their ground state (19 atoms, 120 k-points, 144-point k-mesh for the field's response in a reduced basis, spin-polarised): 8.7 min on 16 vCPUs (AMD EPYC).", "phono3py and FourPhonon, phonon Boltzmann transport with three-phonon scattering and randomly sampled four-phonon processes, after a fit of force constants to given forces (19 atoms, 343 three-phonon q-points): 14 min on 16 vCPUs (AMD EPYC).", "Together these used 240 vCPU-hours."]}}